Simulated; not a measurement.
{"material": "amorphous ZrO₂", "defect": "Br in place of O", "method": "These results are calculated by density functional theory, in the hybrid HSE06 unless a key names another functional. The film is modelled by 6 periodic cells, with no surface, which were chosen from 12 for a low energy and a wide gap. First the learned potential PET-MAD-S 1.6 quenched them from the melt at about 70 K/ps, with springs to keep hot anions from pairing. r²SCAN then aged each by keeping whichever of over 100 local disturbances lowered it, and r²SCAN+rVV10 relaxed it to zero stress. Plain r²SCAN then relaxed its atoms once more. Each site is a random O atom of a cell. The film only relaxes about the defect, and isn't melted or annealed with it, so an impurity that was there during growth may be bonded otherwise. Our plane-wave PAW DFT code relaxed each charge at fixed volume and spin, first in r²SCAN (500 eV) from distorted starts and from the neighbouring charges' structures, and then in HSE06 (450 eV) from the best of those, at Γ. Spin–orbit coupling and zero-point motion are left out. Charged cells have Kumagai and Oba's correction, and vertical levels that of Gake et al., both in our own code, with the film's dielectric constants from perturbation theory in r²SCAN, at Γ in one to three of its cells.", "known_error": "In our tests, mostly on vacancies, H and main-group guests in oxides and nitrides, a site's thermodynamic level in HSE06 moved by 0.05 eV in VASP at the same structures (root mean square), by 0.2 in a cell four times as large, and by 0.2 with 60% more starts, which moved a mean of six sites by 0.1. Most hardly moved, and a few by 1 eV or more. Those starts moved HSE06's vertical levels by 0.4 eV, and formation energies in both HSE06 and r²SCAN by 0.2, apart from two sites in Si₃N₄. Where we compared them, HSE06's gaps of such cells lay from about 1.5 eV under measured ones (SiO₂ and AlN) to about 1 over (Nb₂O₅), so whether a level near an edge is in a real film's gap isn't settled.", "check_against_measurements": "In HSE06, eleven vertical levels in amorphous oxides were 0.9 eV from measured absorption, photoemission and detrapping energies (root mean square), which misses our bar of 0.6, though an absorption also has the attraction that these leave out. The error in a change was 1.2 eV, against 2.1 for predicting none. HSE06's thermodynamic levels in two silicate glasses failed against redox potentials in melts: under 80% of pairs were in order, and changes were worse than predicting none. A melt compensates each charge and these cells don't, and the errors follow the defect's charge, by about 1 eV for each unit.", "definitions": "A level is the Fermi level at which two relaxed charges are equal in energy, whatever barrier lies between them. A vertical level keeps the atoms of its first charge, and has no attraction between electron and hole. Each method's edges are its own highest filled and lowest empty levels of the same cell with nothing added. They can be tail states, and they and the film's own traps can lie on the miscoordinated atoms that a fast quench leaves. U is the level at which a charge gains an electron less that at which it loses one. It is given only at sites where every carrier is on or beside the defect, so its mean needn't be the difference of the mean levels. A carrier counts as spread if under about half of it lies in a sphere of 15 atoms' volume. So small a cell can't hold a shallow, hydrogen-like state. A state with no unpaired electron is spin-restricted. Each method has its own state of each charge, which is the lowest that it found, except that one with a spread carrier has to be 0.7 eV lower to count, and one with a carrier trapped elsewhere 0.5 eV. Charges that weren't tried can be lower, as the film itself can trap further carriers. A bond is any contact within 0.45 Å of the covalent radii's sum that no third atom bridges at over 80°. Formation energies have the Fermi level at the method's own valence edge, and exchange atoms with solid Br₂ and O₂ molecules. They leave out what the glass itself gained, where undoing the defect shows a gain. An atom's spin or share is that in its Voronoi cell.", "charges_tried": ["+1", "0", "−1"], "site": "3 of 6", "place_angstrom": [-0.87, 3.77, 2.12], "bonds_of_the_O_that_was_there_in_r2scan": "Zr at 2.13, Zr at 2.17, Zr at 2.25 Å", "the_host_cells_atoms_by_number_of_bonds_in_r2scan": {"O": {"2": 2, "3": 44, "4": 26}, "Zr": {"5": 1, "6": 14, "7": 17, "8": 4}}, "structure_before_relaxing_made_from_the_r2scan_host": {"lattice_angstrom": [[10.934, -0.122, 0.162], [-0.114, 11.28, 0.072], [0.161, 0.07, 10.862]], "positions_angstrom": {"O1": [3.13, 9.31, 3.2], "O2": [2.6, 5.38, 9.8], "O3": [5.47, 4.79, 5.38], "O4": [10.8, 6.61, 10.31], "O5": [4.55, 7.03, 3.26], "O6": [2.62, 10.76, 8.12], "O7": [4.6, 0.75, 9.43], "O8": [3.43, 4.46, 2.07], "O9": [6.38, 7.21, 7.99], "O10": [10.29, 1.44, 11.53], "O11": [7.09, 6.42, 3.68], "O12": [6.81, 1.28, 4.74], "O13": [9.45, -0.11, 6.65], "O14": [0.7, 9.49, 3.93], "O15": [7.52, 9.7, 7.96], "O16": [8.4, 7.69, 9.93], "O17": [2.09, 2.19, 8.44], "O18": [2.09, 0.56, 2.9], "O19": [9.95, 2.79, 7.47], "O20": [8.09, 10.7, 4.19], "O21": [4.83, 9.09, 8.9], "O22": [7.8, 10.85, 10.19], "O23": [1.36, 7.56, 6.01], "O24": [4.35, 2.72, 0.36], "O25": [3.5, 4.63, 7.32], "O26": [9.49, 7.07, 3.08], "O27": [10.01, 9.75, 10.71], "O28": [7.24, 2.45, 10.12], "O29": [2.85, 8.97, 0.73], "O30": [9.56, 6.37, 6.43], "O31": [8.59, 5.69, 1.14], "O32": [11.3, 3.45, 9.98], "O33": [6.01, 9.33, 2.89], "O34": [0.92, 5.54, 1.14], "O35": [10.4, 11.09, 2.65], "O36": [4.42, 11.37, 4.52], "O37": [10.81, 5.21, 4.39], "O38": [1.76, 3.09, 3.58], "O39": [4.76, 0.81, 1.92], "O40": [8.69, 3.93, 5.16], "O41": [4.44, 7.04, 6.27], "O42": [0.84, 10.7, 6.16], "O43": [10.79, 1.36, 4.8], "O44": [3.03, 5.32, 4.55], "O45": [4.48, 3.01, 3.83], "O46": [6.97, 3.86, 3.37], "O47": [7.43, 1.69, 7.17], "O48": [7.08, 4.29, 7.31], "O49": [3.61, 6.7, 0.73], "O50": [1.58, 7.08, 3.39], "O51": [0.49, 8.33, 1.2], "O52": [8.52, -2.15, 1.88], "O53": [2.6, 1.38, 5.91], "O54": [9.32, 8.7, 5.12], "O55": [7.27, 0.68, 1.59], "O56": [3.28, 9.25, 5.98], "O57": [-0.09, 0.63, 8.6], "O58": [2.0, -0.06, 10.96], "O59": [5.85, 5.12, 1.22], "O60": [8.75, 4.98, 9.45], "O61": [4.89, 2.57, 6.55], "O62": [2.16, 8.43, 9.18], "O63": [5.61, 5.13, 9.49], "O64": [1.75, 2.48, 11.95], "O65": [5.15, 10.12, 0.27], "O66": [11.18, 5.35, 8.0], "O67": [6.61, 9.12, 5.47], "O68": [5.36, 10.92, 7.0], "O69": [6.27, 7.72, 11.27], "O70": [10.48, 8.63, 8.12], "O71": [1.26, 3.57, 6.27], "Zr72": [6.75, 3.14, 5.47], "Zr73": [9.7, 6.71, 8.46], "Zr74": [10.09, 10.6, 4.74], "Zr75": [8.11, 3.04, 8.47], "Zr76": [9.52, 7.8, 0.93], "Zr77": [0.22, 1.96, 2.57], "Zr78": [1.01, 1.56, 10.16], "Zr79": [1.61, 5.07, 3.0], "Zr80": [6.15, 0.06, 3.25], "Zr81": [8.96, -0.27, 1.03], "Zr82": [0.53, 1.47, 6.7], "Zr83": [10.26, 4.59, 0.39], "Zr84": [1.49, 9.95, 1.99], "Zr85": [1.77, 4.26, 8.33], "Zr86": [3.31, 3.48, 5.48], "Zr87": [4.24, 4.82, 10.97], "Zr88": [5.41, 5.53, 7.36], "Zr89": [6.99, 5.89, -0.26], "Zr90": [7.69, 8.39, 3.82], "Zr91": [8.64, 5.02, 3.35], "Zr92": [4.13, 0.97, 7.46], "Zr93": [3.44, 10.21, 9.93], "Zr94": [5.26, 5.06, 3.3], "Zr95": [5.36, 8.72, 6.94], "Zr96": [4.59, 8.38, 1.72], "Zr97": [3.38, 2.28, 2.22], "Zr98": [1.96, 7.23, 10.82], "Zr99": [10.34, 4.45, 6.24], "Zr100": [7.32, 11.15, 6.26], "Zr101": [2.62, 10.86, 4.73], "Zr102": [10.79, 7.36, 4.73], "Zr103": [9.37, 10.25, 8.75], "Zr104": [3.12, 7.51, 4.69], "Zr105": [1.57, 9.12, 7.35], "Zr106": [6.62, 9.15, 9.83], "Zr107": [5.93, 1.19, 10.98], "Br108": [-0.87, 3.77, 2.12]}}, "gap_in_hse06_ev": 5.15, "gap_in_r2scan_ev": 3.99, "levels": [{"charges": "+1/0", "above_valence_edge_in_hse06_ev": 4.63, "below_conduction_edge_in_hse06_ev": 0.51, "above_valence_edge_in_r2scan_ev": 3.38, "notes_on_hse06": ["Here the spin changes on the atoms beside the Br, and hardly on the Br itself."]}, {"charges": "0/−1", "above_valence_edge_in_hse06_ev": 4.01, "below_conduction_edge_in_hse06_ev": 1.14, "above_valence_edge_in_r2scan_ev": 3.6, "notes_on_hse06": ["Here the spin changes on the atoms beside the Br, and hardly on the Br itself."]}, {"charges": "+1/−1", "above_valence_edge_in_hse06_ev": 4.32, "below_conduction_edge_in_hse06_ev": 0.82, "above_valence_edge_in_r2scan_ev": 3.49}], "vertical_levels": [{"from_charge": "0", "to_charge": "+1", "above_valence_edge_in_hse06_ev": 3.68, "below_conduction_edge_in_hse06_ev": 1.46}, {"from_charge": "−1", "to_charge": "0", "above_valence_edge_in_hse06_ev": 3.32, "below_conduction_edge_in_hse06_ev": 1.83}], "u_by_charge_in_hse06_ev": {"0": -0.63}, "states_in_hse06": [{"charge": "+1", "unpaired_electrons": 0, "lowest_of_the_charges_tried_at_fermi_levels": "below 4.32 eV", "formation_energy_in_r2scan_ev": 1.04, "correction_included_in_hse06_ev": 0.22, "bonds_of_the_added_Br": "Zr at 2.68, Zr at 2.81, Zr at 2.84 Å", "unpaired_electrons_tried_in_either_method": [0], "starts": {"HSE06": 1, "r²SCAN": 8}, "largest_force_ev_per_angstrom": 0.02, "relaxed_positions_of_atoms_that_moved_over_0.15_angstrom": {"O4": [10.77, 6.75, 10.19], "O6": [2.79, 10.71, 8.07], "O9": [6.51, 7.08, 7.63], "O10": [9.98, 0.95, 10.46], "O12": [6.98, 1.27, 5.04], "O13": [9.56, -0.2, 6.58], "O14": [0.51, 9.42, 3.74], "O15": [7.69, 9.61, 8.14], "O16": [8.27, 7.47, 9.88], "O21": [4.98, 8.95, 8.97], "O22": [7.47, 11.0, 10.37], "O27": [9.54, 9.62, 10.57], "O28": [7.11, 2.59, 10.24], "O34": [0.76, 5.55, 1.16], "O35": [10.45, 11.19, 2.43], "O36": [4.54, 11.48, 4.61], "O41": [4.31, 6.99, 6.4], "O42": [0.98, 10.69, 5.95], "O47": [7.94, 1.03, 8.0], "O48": [7.06, 3.94, 7.32], "O51": [0.4, 8.4, 1.08], "O55": [7.32, 0.74, 1.72], "O57": [0.37, 0.33, 8.32], "O60": [8.75, 4.84, 9.55], "O64": [1.69, 2.32, 11.92], "O68": [5.46, 10.9, 7.13], "O69": [6.35, 7.7, 11.41], "Zr72": [6.71, 3.21, 5.33], "Zr73": [9.67, 6.95, 8.33], "Zr75": [8.16, 2.9, 8.6], "Zr77": [0.53, 1.81, 2.77], "Zr78": [1.04, 1.47, 10.04], "Zr80": [6.24, 0.12, 3.37], "Zr83": [10.26, 4.78, -0.01], "Zr91": [8.52, 5.24, 3.42], "Zr100": [7.39, 10.99, 6.41], "Zr101": [2.79, 10.82, 4.72], "Zr103": [9.25, 10.8, 8.86], "Zr106": [6.74, 9.15, 9.95], "Br108": [-1.6, 3.09, 1.76]}}, {"charge": "0", "unpaired_electrons": 1, "carriers": "on or beside the defect", "formation_energy_in_r2scan_ev": 4.42, "bonds_of_the_added_Br": "Zr at 2.66, Zr at 2.81, Zr at 2.82 Å", "atoms_with_most_spin": [{"atom": "Zr83", "spin": 0.55, "from_the_added_atom_angstrom": 2.8, "bonds": "O at 1.97, O at 2.12, O at 2.17, O at 2.25, O at 2.25, O at 2.78, Br at 2.81 Å"}], "other_minima": [{"uncorrected_energy_over_this_in_hse06_ev": -0.42, "unpaired_electrons": 1, "carriers": "some trapped elsewhere in the film"}], "unpaired_electrons_tried_in_either_method": [1], "starts": {"HSE06": 3, "r²SCAN": 14}, "largest_force_ev_per_angstrom": 0.039, "relaxed_positions_of_atoms_that_moved_over_0.15_angstrom": {"O4": [10.76, 6.83, 10.19], "O6": [2.78, 10.7, 8.08], "O9": [6.52, 7.09, 7.63], "O10": [9.99, 0.94, 10.46], "O12": [6.99, 1.27, 5.04], "O13": [9.55, -0.2, 6.57], "O14": [0.52, 9.43, 3.76], "O15": [7.66, 9.63, 8.15], "O16": [8.25, 7.53, 9.92], "O21": [4.97, 8.95, 8.97], "O22": [7.48, 11.0, 10.38], "O27": [9.59, 9.63, 10.59], "O28": [7.11, 2.62, 10.25], "O32": [11.4, 3.32, 9.95], "O34": [0.77, 5.57, 1.17], "O35": [10.46, 11.18, 2.43], "O36": [4.54, 11.49, 4.59], "O41": [4.32, 6.99, 6.4], "O42": [0.97, 10.7, 5.95], "O47": [7.95, 1.04, 8.01], "O48": [7.04, 3.92, 7.31], "O57": [0.37, 0.34, 8.31], "O64": [1.7, 2.31, 11.92], "O65": [5.05, 10.03, 0.35], "O66": [11.07, 5.29, 8.1], "O68": [5.44, 10.91, 7.13], "Zr72": [6.72, 3.21, 5.33], "Zr73": [9.64, 6.89, 8.4], "Zr75": [8.18, 2.93, 8.63], "Zr77": [0.52, 1.82, 2.77], "Zr78": [1.06, 1.45, 10.02], "Zr80": [6.25, 0.11, 3.36], "Zr82": [0.65, 1.45, 6.62], "Zr83": [10.24, 4.74, -0.1], "Zr91": [8.54, 5.23, 3.4], "Zr100": [7.38, 11.02, 6.43], "Zr101": [2.79, 10.81, 4.73], "Zr103": [9.27, 10.77, 8.86], "Zr105": [1.44, 9.23, 7.4], "Zr106": [6.72, 9.16, 9.96], "Br108": [-1.58, 3.1, 1.74]}}, {"charge": "−1", "unpaired_electrons": 0, "carriers": "on or beside the defect", "lowest_of_the_charges_tried_at_fermi_levels": "above 4.32 eV", "formation_energy_in_r2scan_ev": 8.02, "correction_included_in_hse06_ev": -0.1, "bonds_of_the_added_Br": "Zr at 2.72, Zr at 2.74, Zr at 2.97, Zr at 3.09 Å", "other_minima": [{"uncorrected_energy_over_this_in_hse06_ev": 0.31, "unpaired_electrons": 2, "carriers": "some trapped elsewhere in the film"}], "unpaired_electrons_tried_in_either_method": [0, 2], "starts": {"HSE06": 2, "r²SCAN": 21}, "largest_force_ev_per_angstrom": 0.028, "relaxed_positions_of_atoms_that_moved_over_0.15_angstrom": {"O6": [2.8, 10.69, 8.02], "O9": [6.44, 7.09, 7.66], "O10": [9.96, 0.92, 10.36], "O12": [6.96, 1.25, 5.04], "O13": [9.58, -0.18, 6.52], "O14": [0.51, 9.46, 3.69], "O15": [7.72, 9.59, 8.1], "O16": [8.3, 7.43, 9.88], "O21": [4.97, 8.95, 8.94], "O22": [7.46, 10.96, 10.32], "O23": [1.31, 7.72, 6.01], "O27": [9.53, 9.6, 10.57], "O28": [7.07, 2.51, 10.22], "O34": [0.97, 5.69, 1.13], "O35": [10.4, 11.26, 2.39], "O36": [4.5, 11.47, 4.64], "O38": [1.91, 3.09, 3.62], "O41": [4.28, 6.96, 6.39], "O42": [0.96, 10.7, 5.89], "O47": [7.97, 1.01, 7.97], "O48": [7.08, 3.92, 7.33], "O51": [0.41, 8.45, 1.05], "O57": [0.4, 0.27, 8.27], "O58": [2.0, -0.14, 10.82], "O60": [8.76, 4.78, 9.59], "O64": [1.68, 2.28, 11.89], "O68": [5.48, 10.88, 7.11], "O69": [6.38, 7.7, 11.39], "Zr72": [6.72, 3.2, 5.33], "Zr73": [9.74, 6.87, 8.43], "Zr75": [8.18, 2.89, 8.64], "Zr77": [0.39, 2.06, 2.71], "Zr78": [1.02, 1.47, 10.01], "Zr82": [0.62, 1.45, 6.59], "Zr89": [7.06, 5.74, -0.19], "Zr91": [8.6, 5.16, 3.4], "Zr100": [7.42, 10.96, 6.38], "Zr103": [9.27, 10.77, 8.82], "Zr105": [1.44, 9.27, 7.36], "Br108": [-1.95, 2.85, 1.58]}}]}